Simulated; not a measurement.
{"formula": "K3LiU3S8", "space_group": "R-3m", "property": "Bader charges", "method": {"name": "r²SCAN+rVV10, with Bader's analysis of the density", "program": "our DFT code", "known_error": "In our tests on over 100 crystals, our DFT code's and VASP's mean charges of an element differed by 0.01 e in the median, and by about 0.3 e at most, in perchlorates, where our DFT code's match a calculation with all the electrons."}, "notes": ["Sites are numbered by element in the order of the structure's list, and are given only where an element's atoms differ by 0.05 e or more.", "A Bader charge is not an oxidation state: in a salt it's usually smaller, and in an alloy it also counts how the atoms share the space.", "Our own script averages the atoms' charges, and gives any maximum of the density on a bond between two like atoms of a non-metal or metalloid to those atoms.", "The values leave out spin–orbit coupling.", "The remaining notes are on the crystal's structure and ground state.", "A partly filled 5f shell has several states in r²SCAN, and a calculation can end in one that is up to 0.1 eV per atom above the lowest, with another gap and another ranking of the magnetic orders.", "The ground state's moments on uranium are the spins alone, without the orbital moments that spin–orbit coupling brings. The real moments on uranium, and their order, may be quite different, or they may vanish.", "r²SCAN puts the filled 5f levels of uranium too high and the empty ones too low, so the real gap may be much wider than r²SCAN's.", "r²SCAN+rVV10 can choose the wrong magnetic order, or give one to a crystal that really has none."], "caution": "The crystal's structure or ground state is in some doubt; see the notes after the results.", "values": {"mean_charges_e": {"K": 0.82, "Li": 0.91, "U": 2.1, "S": -1.21}, "charges_of_unlike_sites_e": {"S1": -1.25, "S2": -1.2}, "mean_basin_volumes_Å3": {"K": 21.6, "Li": 4.1, "U": 19.7, "S": 34.0}}, "structure": {"cell": {"a": 8.027, "c": 21.756}, "sites": [["K", "9d", 0.5, 0, 0.5], ["Li", "3a", 0, 0, 0], ["U", "9e", 0.5, 0, 0], ["S", "6c", 0, 0, 0.2642], ["S", "18h", 0.1609, 0.8391, 0.6013]], "relaxed_in": "r²SCAN+rVV10", "starting_structure": "a calculated one from the Alexandria database"}, "ground_state": {"method": "r²SCAN+rVV10", "program": "our DFT code", "energy_above_hull_meV_per_atom": 33, "magnetic_order": "ferromagnetic", "kind_of_order_is_decided_in_this_method": false}, "notes_on_the_results": {"notes": ["The remaining notes are on the crystal's structure and ground state.", "The magnetic order is undecided, since the lowest states are too close to rank with confidence."]}, "run_times": {"this_property": ["Our DFT code, r²SCAN+rVV10 single point with Bader charges (15 atoms, 100 k-points, spin-polarised): 54 s on 16 vCPUs (Intel Xeon)."]}}